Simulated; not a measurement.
{"formula": "YbTh(PO4)2", "space_group": "C2", "property": "orbital make-up of the electronic states", "method": {"name": "r²SCAN, with Löwdin's projections of the states", "program": "our DFT code", "known_error": "In our tests on 61 crystals, our DFT code and VASP agreed within 0.05 eV on a centre and 1 point on a share nine times in ten, but another choice of orbitals often changes a share by 10 to 60% of itself, and typically moves a centre by 0.1 eV, or by 0.3 for an early metal's d and 0.7 for a metal's p."}, "notes": ["Our DFT code projects the states on free atoms' orbitals, made orthogonal by Löwdin's method, and our own script averages over energy, so counts and shares are approximate.", "A shell's centre is the mean energy of the middle 80% of its filled states, over all its element's atoms, and its marks are the means around their 10% and 90% points. Its count includes its share of the bonds, so a formally empty shell has one too.", "Energies are from the valence-band top, and states are counted down to −12 eV. A shell may have gaps between its marks, so its centre is a mean and needn't be a level. Weight in a distant band can pull a mark far out, and the centre too.", "The shares of the highest filled and the lowest empty state are means over any states that are degenerate with them. Those within 0.3 eV can differ, since a flatter band nearby can outweigh that state.", "In reality the 5f states of Th are much changed by spin–orbit coupling and by correlation, which are left out, so their figures are only a rough guide.", "The rest of the states lies in shells that aren't named, such as most elements' outer s, or in no orbital, as between the atoms. Most metals' empty p shells aren't projected on, so their neighbours' counts and shares take in part of that weight.", "The d shells of Yb and Th are wide enough to take in part of the neighbours' states, so their weight in the filled states can be too high.", "The f shell of Th is empty in the free atom, so its count is mixed in from other states, and its weight in the filled states depends much on the projection.", "r²SCAN puts the empty f levels of Th too low, so their share of the lowest empty states can be too high.", "The remaining notes are on the crystal's structure and ground state.", "r²SCAN binds trivalent Yb too weakly, by about 0.6 eV for each Yb atom beyond its usual error, and divalent YbCl₂ by 0.4, in our tests against measurement.", "r²SCAN puts ytterbium's filled 4f states too high, so the real gap may be much wider than r²SCAN's.", "The ground state's two gaps alone don't show whether spin–orbit coupling has inverted the bands.", "With spin–orbit coupling a gap in r²SCAN is usually too narrow, unless the bands are inverted, so it needn't be nearer the real one than the gap without."], "caution": "Some of these results are doubtful; see the notes after them.", "values": {"filled_shells": {"Yb 5d": {"electrons_per_atom": 0.7, "centre_eV": -8.0, "lower_mark_eV": -10.4, "upper_mark_eV": -6.0}, "Yb 4f": {"electrons_per_atom": 13.9, "centre_eV": -0.12, "lower_mark_eV": -0.2, "upper_mark_eV": 0.0}, "Th 6d": {"electrons_per_atom": 1.2, "centre_eV": -8.81, "lower_mark_eV": -10.8, "upper_mark_eV": -6.4}, "Th 5f": {"electrons_per_atom": 0.6, "centre_eV": -6.85, "lower_mark_eV": -10.1, "upper_mark_eV": -1.0}, "P 3p": {"electrons_per_atom": 1.0, "centre_eV": -10.16, "lower_mark_eV": -10.9, "upper_mark_eV": -8.3}, "O 2p": {"electrons_per_atom": 4.6, "centre_eV": -7.67, "lower_mark_eV": -10.3, "upper_mark_eV": -5.8}}, "shares_within_0.3_eV_of_the_valence_band_top_percent": {"Yb 4f": 99, "Th 5f": 1}, "shares_within_0.3_eV_of_the_conduction_band_bottom_percent": {"Th 5f": 90, "Th 6d": 4, "O 2p": 2, "Yb 4f": 1, "the rest": 2}, "shares_of_the_highest_filled_state_percent": {"Yb 4f": 98, "O 2p": 1, "Th 5f": 1}, "shares_of_the_lowest_empty_state_percent": {"Th 5f": 92, "Th 6d": 2, "O 2p": 2, "Yb 4f": 1, "Yb 5d": 1, "P 3p": 1, "the rest": 2}}, "structure": {"cell": {"a": 7.622, "b": 5.11, "c": 8.029, "beta": 90.71}, "sites": [["Yb", "2a", 0, 0, 0], ["Th", "2b", 0, 0.9935, 0.5], ["P", "4c", 0.1108, 0.4357, 0.7545], ["O", "4c", 0.0516, 0.2535, 0.2583], ["O", "4c", 0.0594, 0.7264, 0.7424], ["O", "4c", 0.2105, 0.361, 0.5903], ["O", "4c", 0.2092, 0.367, 0.9125]], "relaxed_in": "r²SCAN", "starting_structure": "a calculated one from the Alexandria database"}, "ground_state": {"method": "r²SCAN", "program": "our DFT code", "energy_above_hull_meV_per_atom": 45, "magnetic_order": "none"}, "notes_on_the_results": {"notes": ["What a shell has below the lowest energy that is counted, as in the 2s bands of N, O and F, is left out, so its count can be short. That limit may run through a band here, so the marks and centres of P 3p and O 2p may depend on it.", "These states are calculated without spin–orbit coupling, which would split Th 5f, Th 6d and Yb 4f, and could mix or swap the make-up of the band edges."]}, "run_times": {"this_property": ["Our DFT code, r²SCAN single point with density of states (12 atoms, 196 k-points, 1,183-point k-mesh for the density of states): 24 s on 16 vCPUs (AMD EPYC)."]}}